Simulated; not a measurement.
{"formula": "MgHgZn2S4", "space_group": "I-42m", "property": "point defect", "of": {"defect": "Li on Hg's site"}, "method": {"name": "r²SCAN supercell at one k-point, searched from several starting structures in PBEsol, corrected for its size, and set against HSE06's band edges", "program": "VASP 6.6.1, with our DFT code for the band edges and the permittivity, and pydefect 0.10.1 for the correction", "known_error": "Twenty-four acceptors' levels were 0.26 eV from measured ones on average, and mostly too deep, and localised holes were up to 0.8 eV too deep; formation energies were 0.5 eV off for Schottky and Frenkel pairs, nearly all in halides, and a like calculation of neutral oxygen vacancies was 0.8 eV off."}, "notes": ["Charges from +1 to −1 were calculated, in a supercell of 48 atoms whose images lie 10.4 Å apart. There, at one mean-value k-point, away from Γ, VASP relaxed ten defect structures with PBEsol, and then, with r²SCAN, the best at each charge that the defect held. A relaxation stops, often at its first step in the second functional, once it is predicted to gain under 4 meV more in the first or 8 meV in the second, and that gain is counted. One that runs out of steps may have up to 50 meV left. The size correction (after Kumagai and Oba) uses a static permittivity of 9.9.", "The remaining notes are on the crystal's structure and ground state.", "The gap in r²SCAN is typically 20 to 30% too narrow, by our tests."], "caution": "Some of these results are doubtful; see the notes after them.", "structure": {"cell": {"a": 5.544, "c": 11.337}, "sites": [["Mg", "2a", 0, 0, 0], ["Hg", "2b", 0, 0, 0.5], ["Zn", "4d", 0, 0.5, 0.25], ["S", "8i", 0.2406, 0.2406, 0.1358]], "relaxed_in": "r²SCAN", "starting_structure": "a calculated one from the Alexandria database"}, "values": {"host_band_gap_eV": 2.68, "stable_charges": [0, -1], "further_charges_may_be_stable": true, "transition_levels": [{"charges": "0/-1", "above_valence_band_eV": 0.39, "below_conduction_band_eV": 2.28, "kind": "hole localised at the defect"}], "formation_energy_with_fermi_level_at_valence_band_top_eV": {"+1": 1.31, "0": 1.07, "-1": 1.46}, "formation_energy_with_fermi_level_in_mid_gap_eV": 0.13, "growth_for_these_energies": {"favours_the_defect": "most", "chemical_potentials_from_elements_at_0_K_eV": {"Li": -2.27, "Hg": -0.48}, "in_equilibrium_with": ["the phases into which the crystal would decompose, in its place", "elemental S", "solid HgS from the Materials Project", "solid Li₂S from the Materials Project"]}, "unpaired_electrons": {"0": 1, "-1": 0}, "capture_of_a_carrier": {"charge_before": 0, "captures": "electron", "zero_phonon_line_eV": 2.28, "relaxation_energy_eV": 0.82, "mean_phonon_energy_meV": 27, "huang_rhys_factor": 30.0, "classical_barrier_to_nonradiative_capture_eV": 0.66, "emission_peak_if_radiative_eV": 1.47, "emission_width_at_300_K_eV": 0.5}}, "ground_state": {"method": "r²SCAN", "program": "our DFT code", "energy_above_hull_meV_per_atom": 31, "magnetic_order": "none"}, "notes_on_the_results": {"notes": ["Aligned by the mean electrostatic potential, HSE06's valence-band top lies 0.42 eV below r²SCAN's, and its conduction-band bottom 0.19 eV above r²SCAN's, whose gap is 2.07 eV with the supercell's settings. These values leave out spin–orbit coupling, which hardly changes the ground state's gap. Unless it is said below, a deep level stays put while those edges move, so its depth changes by that edge's shift.", "At the level (0/−1) the hole is localised on a single S (one with 1 Li, 1 Mg and 2 Zn neighbours). Its energy is taken from the orbital that it empties, in the distorted cell with that orbital filled, since r²SCAN would spread it out, and moves with the valence-band top from r²SCAN to HSE06. It isn't known whether the defect can turn positive, since no starting structure put a second hole into the first one's distortion.", "At a charge of −1, it has 4 S at 2.44 Å, where Hg had 4 S at 2.55 Å. At a charge of 0 the defect has the localised hole. 67% of its orbital is on one S, with 7% on another S nearby. The first S's 2 bonds to Zn, of 2.31 Å, lengthen by 0.13 Å, its bond to Mg, of 2.40 Å, lengthens by 0.11 Å, and its bond to Li, of 2.45 Å, lengthens by 0.58 Å. The S moves 0.33 Å relative to those neighbours.", "At a charge of +1 it or the atoms near it can rearrange, but the best such structure that was found misses being stable by 0.24 eV where it comes nearest: it has 4 S at 2.30 to 2.46 Å, where Hg had 4 S at 2.55 Å, and lies 0.5 Å off the site, and 2 S atoms have moved 1.0 Å off their sites, and two S have formed a bond of 2.13 Å.", "These energies put the crystal 31 meV per atom above its competing phases of other formulas, so it is taken as level with them, which narrows the chemical potentials' range or fixes them.", "At a charge of 0 the defect can capture an electron from the conduction-band bottom, which frees 2.28 eV. The atoms then move, by 3.7 amu^½ Å in mass-weighted distance, and give 0.82 eV to phonons, so the emission peaks at 1.47 eV. Of that relaxation, 0.17 eV is the correction for the cell's size, mostly for the ions' polarisation beyond it. The motion and its forces are only those within the cell. By the forces that set off that motion, the phonons' mean energy is 27 meV, and so the Huang–Rhys factor is 30. That makes the band 0.35 eV wide at half its height in the cold, and 0.50 eV at 300 K. The two states' parabolas cross 0.66 eV up, which is the classical barrier to capture without light. Any error in HSE06's gap passes into these energies. Stiff modes rule the phonons' mean energy, so the Huang–Rhys factor is a lower bound. In our tests in GaN, this method's emission peaks were 0.15 to 0.9 eV too low.", "With the Fermi level less than 1.21 eV below the conduction-band bottom its energy is below zero, so it would form until it had pushed the Fermi level back.", "Only the nearest neighbours are listed, so longer bonds may be left out. HSE06 often makes so wide a gap too narrow, by a few tenths of an eV or, in the widest, by over 2 eV, so levels may lie further from one edge or both than is given, and one just inside the true gap may be missed. The edges' error also passes into the formation energies of charged states, and of those with a shallow or localised carrier."]}, "run_times": {"this_property": ["Our DFT code, r²SCAN single point (8 atoms, 75 k-points): 6 s on 4 vCPUs (AMD EPYC).", "Our DFT code, HSE06 single point (8 atoms, 75 k-points): 24 s on 16 vCPUs (AMD EPYC).", "Our DFT code, r²SCAN single point with band energies (8 atoms, 147 k-points, bands at 4 k-points): 8 s on 4 vCPUs (AMD EPYC).", "Our DFT code, r²SCAN DFPT Γ-point phonons, permittivity and Born charges with their ground state (8 atoms, 5×5×5 k-mesh, further k-points of its own for the field's response): 35 s on 16 vCPUs (AMD EPYC).", "pydefect, finite-size charge corrections, 15 runs: 2 to 3 s each on 4 vCPUs (AMD EPYC), summing to 37 s.", "Its runs, timed or not, include those on the perfect crystal, and any on an element, but not those behind its hull of competing phases."]}}